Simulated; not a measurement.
{"formula": "Cu2SnO3", "space_group": "Imm2", "property": "relaxed structure and formation energy", "method": {"name": "r²SCAN", "program": "dft", "known_error": "On oxides and halides in our tests, it missed measured formation enthalpies by 0.07 eV per atom and volumes by 1% on average. Its competing phases and elements may have used any of our builds. Put on one zero, their energies agreed within 0.13 meV per atom in nine of ten, but about one magnetic run in fifty ended in another state."}, "notes": ["The values with spin–orbit coupling rest on a further run, with no atom moved. All the others leave it out.", "The hull is built from a list of measured and predicted phases of these elements, in the same method. Most of those were relaxed by a learned potential and then loosely by DFT, which in a few left the potential's cell as it was.", "In our tests the cohesive energies of 22 transition metals missed by 0.4 eV per atom on average, and a compound carries its elements' errors in proportion.", "A label such as O1 counts that element's sites, in the structure's order.", "The formation energy is relative to fcc Cu, grey Sn and O₂ molecules.", "r²SCAN binds monovalent Cu in oxides too weakly against divalent Cu and the metal, by about 0.1 eV for each Cu atom in our test against measurement. So it makes Cu₂O unstable against CuO and Cu, though the real one is stable.", "r²SCAN puts Cu's and Ag's filled d levels too high, so such a compound's gap is typically 0.8 to 1.5 eV too narrow, and can close."], "caution": "Some of these results are doubtful; see the notes after them.", "values": {"formation_energy_eV_per_atom": -0.846, "energy_above_hull_meV_per_atom": 345, "cohesive_energy_eV_per_atom": 4.11, "band_gap_eV": 0.0, "states_at_fermi_level_per_eV_per_atom": 0.18, "unenhanced_sommerfeld_coefficient_mJ_per_K2_per_mol_of_atoms": 0.42, "density_g_per_cm3": 6.27, "volume_Å3_per_atom": 12.97, "magnetic_order": "none", "formation_energy_with_spin_orbit_eV_per_atom": -0.843, "band_gap_with_spin_orbit_eV": 0.0, "states_at_fermi_level_with_spin_orbit_per_eV_per_atom": 0.17, "dimensions_of_bonding": 3, "is_polar": true, "nearest_neighbours_Å": {"Cu–O": 1.96, "Sn–O": 1.99}, "neighbours": {"Cu": "4 O (1 at 1.96, 2 at 2.03 and 1 at 2.55 Å) and 4 Cu at 2.82 Å", "Sn": "4 O (2 at 1.99 and 2 at 2.00 Å) [SnO₄ tetrahedron, angles 107 to 116°]", "O1": "2 Sn at 2.00 Å (116° apart) and 2 Cu at 2.55 Å", "O2": "3 Cu (1 at 1.96 and 2 at 2.03 Å) and 1 Sn at 1.99 Å"}, "shortest_distances_of_other_pairs_Å": {"Cu–Sn": 3.23, "Sn–Sn": 3.4}, "lowest_mixture_of_other_formulas": [{"formula": "SnO2", "space_group": "P4_2/mnm", "share_of_atoms": 0.5, "formation_energy_eV_per_atom": -1.869, "structure_is_from": "the Materials Project"}, {"formula": "CuO", "space_group": "C2/c", "share_of_atoms": 0.333, "formation_energy_eV_per_atom": -0.771, "structure_is_from": "the Materials Project"}, {"formula": "Cu", "share_of_atoms": 0.167}], "energy_above_that_mixture_meV_per_atom": 345}, "structure": {"cell": {"a": 3.398, "b": 11.093, "c": 4.128}, "sites": [["Cu", "4d", 0, 0.2908, 0], ["Sn", "2a", 0, 0, 0.0141], ["O", "2b", 0, 0.5, 0.2587], ["O", "4d", 0, 0.1489, 0.2837]], "relaxed_in": "r²SCAN", "before_relaxation": {"source": "a guess, made by putting other elements into a known structure and scaling its cell", "space_group": "Imm2", "cell": {"a": 3.366, "b": 9.993, "c": 4.666}, "sites": [["Cu", "4d", 0, 0.3297, 0], ["Sn", "2a", 0, 0, 0.0267], ["O", "2b", 0, 0.5, 0.22], ["O", "4d", 0, 0.1803, 0.2793]]}}, "notes_on_the_results": {"notes": ["DFT reaches this structure both by itself and after a learned potential has taken the relaxation's first steps. No distortion of lower symmetry was looked for, except any that an order of spins or orbitals brings, so the crystal may be unstable against one.", "The states at the Fermi level are averaged over about 0.1 eV. Its bands overlap so little that this average may be what gives it most of them, so they and the Sommerfeld coefficient are only rough.", "The crystal's relaxation moved far from the starting structure.", "Through its 4 O, Cu shares corners with 7 Cu (Cu–O–Cu 90 to 131°) and 5 Sn. Through its 4 O, Sn shares corners with 10 Cu and 2 Sn (Sn–O–Sn 116°).", "Another structure of this formula, one built by analogy in space group P6_322, lies 225 meV per atom below the crystal. That structure has a formation energy of −1.072 eV per atom and 12.9 Å³ per atom, and is listed with 24 atoms in its primitive cell. On its own mesh of k-points, that structure's gap is zero in r²SCAN (a full calculation may find another magnetic order, and a gap that differs by about 1 eV).", "No lower state came from starting with parallel or opposed spins.", "It has no gap, as the valence and conduction bands overlap, by at least 0.17 eV.", "With spin–orbit coupling it has no gap, as the valence and conduction bands overlap by at least 0.14 eV. Without it there is none, as they overlap by at least 0.17 eV. The two overlaps come from different k-points, so a change in them needn't all be the coupling's."]}, "run_times": {"relaxation_and_ground_state": ["The learned potential PET-MAD, first guess at the structure, which DFT may not use (6 atoms): 13 s on 4 vCPUs (AMD EPYC).", "r²SCAN single point, 12 runs: from 4 s (6 atoms, 240 k-points, light settings) to 17 s (12 atoms, 144 k-points, spin-polarised, light settings) on 4 vCPUs (AMD EPYC), summing to 1.9 min.", "r²SCAN relaxation, 4 runs (6 atoms): from 7 s (200 k-points, 2 steps) to 23 s (200 k-points, spin-polarised, 10 steps) on 4 vCPUs (AMD EPYC), summing to 73 s.", "r²SCAN single point with band energies, 2 runs (6 atoms, 576 k-points): 9 s (bands at 408 k-points) and 16 s (bands at 1,585 k-points) on 16 vCPUs (AMD EPYC).", "r²SCAN single point with band energies, 2 runs (6 atoms, 576 k-points, bands at 11 k-points): 10 to 11 s each on 4 vCPUs (AMD EPYC).", "r²SCAN single point with density of states (6 atoms, 243 k-points, 1,944-point k-mesh for the density of states): 14 s on 4 vCPUs (AMD EPYC).", "r²SCAN+SOC single point with density of states (6 atoms, 243 k-points, 1,944-point k-mesh for the density of states): 21 s on 16 vCPUs (AMD EPYC).", "r²SCAN+SOC single point with band energies (6 atoms, 243 k-points, bands at 12 k-points): 22 s on 4 vCPUs (AMD EPYC).", "Together these used 29 vCPU-minutes."]}}